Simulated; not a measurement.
{"material": "PbHfO₃/LaInO₃ on LaInO₃(001)", "family": "junctions of perovskite oxides", "design": {"substrate": "LaInO3", "face": "001", "first": "PbHfO3", "second": "LaInO3"}, "junction": "PbHfO₃/LaInO₃ on LaInO₃(001)", "structure": "perovskite", "substrate": "LaInO₃", "face": "(001)", "method": {"program": "dft", "version": "0.2.0 for most permittivities and relaxations of superlattices", "settings": "PAW at 520 eV. Each layer is relaxed in r²SCAN as a strained bulk crystal. Its band edges are those of a dielectric-dependent hybrid, which is PBE0 with its share of exact exchange set once to the inverse of the layer's electronic permittivity in r²SCAN. r²SCAN adds the shifts from a finer k-mesh and from spin–orbit coupling. The potentials at the atoms of an r²SCAN superlattice line up the two layers, whose middles are held while the interfaces relax, and the barriers are the mean of its two interfaces'."}, "check_against_measurements": {"summary": "The barrier for holes was compared with five measured junctions (Schafranek et al., 2011; Treske et al., 2015; Baniecki et al., 2017; Kim et al., 2019; Hoffmann et al., 2026), which are too few for a verdict. Two of the five are photoemission values that their authors think 0.3 and 0.4 eV too small, and two more junctions were left out since laboratories disagree. Its mean error was 0.58 eV in a value, more than the measured values' mean size of 0.34 eV, and 0.43 eV in a change between two junctions, which beats predicting no change (0.73 eV) only through one of the five. Two barriers calculated as 1.1 eV were measured as 0.16 and 0.30 eV, and one calculated as −0.54 eV as 0.15 eV. HSE06, which hadn't been chosen beforehand, did better on the same five, with 0.37 eV in a value and 0.16 eV in a change. The barrier for electrons did worse than predicting no change, with a mean error of 1.2 eV on six junctions, whose values were derived from valence offsets and gaps, or from tunnelling fits that their authors call underestimates (Kim et al., 2017 and 2019; Cho et al., 2021). Alloys and the gaps are unchecked.", "properties": {"barrier for holes": {"bar": "missed, with too few cases, an error in a change of 0.43 eV, against a bar of 0.35 and 0.73 for predicting no change, and an error in a value of 0.58 eV, against a bar of 0.17", "least_change_taken_as_resolved": "0.75 eV"}}, "failed": {"barrier for electrons": "an error in a change of 0.83 eV, against a bar of 0.13 and 0.27 for predicting no change"}}, "warnings": "An alloy is one small ordered cell, the interfaces are undoped, and the atoms don't vibrate. Whether a layer could be grown, or would relax its strain, separate or take another structure, is untested. Each bulk layer keeps a centre of inversion, so a ferroelectric is calculated unpolarised. The superlattice's free planes can polarise. In five junctions with a titanate, barring their moves in the plane changed the r²SCAN line-up by up to 0.05 eV. Relaxed in the DFT code's r²SCAN, eleven alloys' lattice constants lay from 0.1% below to 0.8% above the interpolated ones, so an alloy's strains can be out by that much. Two B cations in equal amounts are in rock-salt order, whose gap may be far from a random alloy's. The layers share an AO plane at one interface and a BO₂ plane at the other, and the barriers are the mean of the two. Those planes leave no charge even where the cations' valences differ, so any electron gas is left out.", "definitions": "The barrier for electrons is the second layer's conduction edge less the first's, and that for holes is the first's valence edge less the second's. Of the four methods, the last is the result, and the only one that the check against measurements speaks of. The substrate only sets the lattice in the plane. Strain is positive under tension, against a lattice that in an alloy is interpolated linearly between calculated ones.", "barriers_from_the_first_layer_into_the_second_eV": {"r²SCAN": {"electrons": 0.291, "holes": 0.236}, "HSE06": {"electrons": 0.327, "holes": 0.447}, "dielectric-dependent hybrid": {"electrons": 0.435, "holes": 0.664}, "that hybrid with spin–orbit coupling": {"electrons": 0.796, "holes": 0.651}}, "calculated_alignment": "straddling (type I)", "layers": [{"material": "PbHfO₃", "is_an_ordered_model_of_an_alloy": false, "strains_along_the_cell_vectors_in_the_plane_percent": [0.43, 0.43], "principal_strains_in_the_plane_percent": [0.43, 0.43], "strain_along_the_growth_percent": -0.48, "mean_bonds_A": {"Hf–O": 2.091}, "mean_B_O_B_angles_degrees": {"in the plane": 160.2, "across the plane": 158.4}, "electronic_permittivity_r2scan": 5.76, "share_of_exact_exchange": 0.174, "orbitals_of_the_edges_r2scan": {"valence": {"O 2p": 0.767, "Pb 6s": 0.223, "Pb 6p": 0.005}, "conduction": {"O 2s": 0.149, "O 2p": 0.059, "Hf 5s": 0.01, "Hf 6s": 0.006, "Hf 5d": 0.059, "Pb 6p": 0.719}}, "gap_eV": {"r²SCAN": 2.956, "HSE06": 3.525, "dielectric-dependent hybrid": 3.68, "that hybrid with spin–orbit coupling": 3.333}, "structure_before_relaxing_A": {"symbols": ["O", "O", "O", "O", "O", "O", "O", "O", "O", "O", "O", "O", "Hf", "Hf", "Hf", "Hf", "Pb", "Pb", "Pb", "Pb"], "cell": [[5.839, 0.0, 0.0], [0.0, 5.839, 0.0], [0.0, 0.0, 8.20086]], "positions": [[1.313775, 1.605725, -0.205027], [4.233275, 1.313775, 0.205027], [1.605725, 4.525225, -0.205027], [4.525225, 4.233275, 0.205027], [0.291942, 0.0, 2.050215], [2.627558, 2.9195, 2.050215], [1.313775, 1.605725, 4.305457], [4.233275, 1.313775, 3.895403], [1.605725, 4.525225, 4.305457], [4.525225, 4.233275, 3.895403], [-0.291942, 0.0, 6.150645], [3.211442, 2.9195, 6.150645], [0.0, 0.0, 0.0], [2.9195, 2.9195, 0.0], [0.0, 0.0, 4.10043], [2.9195, 2.9195, 4.10043], [2.9195, 0.0, 2.050215], [0.0, 2.9195, 2.050215], [2.9195, 0.0, 6.150645], [0.0, 2.9195, 6.150645]]}, "structure_after_relaxing_A": {"symbols": ["O", "O", "O", "O", "O", "O", "O", "O", "O", "O", "O", "O", "Hf", "Hf", "Hf", "Hf", "Pb", "Pb", "Pb", "Pb"], "cell": [[5.839, 0.0, 0.0], [0.0, 5.839, 0.0], [0.0, 0.0, 8.182287]], "positions": [[1.321374, 1.596707, 7.878526], [4.240874, 1.322793, 0.303762], [1.598126, 4.516207, 7.878526], [4.517626, 4.242293, 0.303762], [0.388986, 0.024381, 2.045572], [2.530514, 2.943881, 2.045572], [1.321374, 1.596707, 4.394905], [4.240874, 1.322793, 3.787382], [1.598126, 4.516207, 4.394905], [4.517626, 4.242293, 3.787382], [5.450014, -0.024381, 6.136715], [3.308486, 2.895119, 6.136715], [0.0, -0.0, -0.0], [2.9195, 2.9195, -0.0], [0.0, -0.0, 4.091144], [2.9195, 2.9195, 4.091144], [2.979237, -0.038342, 2.045572], [-0.059737, 2.881158, 2.045572], [2.859763, 0.038342, 6.136715], [0.059737, 2.957842, 6.136715]]}}, {"material": "LaInO₃", "is_an_ordered_model_of_an_alloy": false, "strains_along_the_cell_vectors_in_the_plane_percent": [0.0, 0.0], "principal_strains_in_the_plane_percent": [-0.0, -0.0], "strain_along_the_growth_percent": -0.03, "mean_bonds_A": {"In–O": 2.169}, "mean_B_O_B_angles_degrees": {"in the plane": 145.2, "across the plane": 142.3}, "electronic_permittivity_r2scan": 4.48, "share_of_exact_exchange": 0.223, "orbitals_of_the_edges_r2scan": {"valence": {"O 2p": 0.937, "In 4d": 0.052, "La 4f": 0.008}, "conduction": {"O 2s": 0.246, "O 2p": 0.161, "In 5s": 0.34, "La 5s": 0.021, "La 6s": 0.221, "La 4f": 0.008}}, "gap_eV": {"r²SCAN": 3.483, "HSE06": 4.299, "dielectric-dependent hybrid": 4.78, "that hybrid with spin–orbit coupling": 4.78}, "structure_before_relaxing_A": {"symbols": ["O", "O", "O", "O", "O", "O", "O", "O", "O", "O", "O", "O", "In", "In", "In", "In", "La", "La", "La", "La"], "cell": [[5.839, 0.0, 0.0], [0.0, 5.839, 0.0], [0.0, 0.0, 8.257]], "positions": [[1.313775, 1.605725, -0.20644], [4.233275, 1.313775, 0.20644], [1.605725, 4.525225, -0.20644], [4.525225, 4.233275, 0.20644], [0.291929, 0.0, 2.06425], [2.627571, 2.9195, 2.06425], [1.313775, 1.605725, 4.33494], [4.233275, 1.313775, 3.92206], [1.605725, 4.525225, 4.33494], [4.525225, 4.233275, 3.92206], [-0.291929, 0.0, 6.19275], [3.211429, 2.9195, 6.19275], [0.0, 0.0, 0.0], [2.9195, 2.9195, 0.0], [0.0, 0.0, 4.1285], [2.9195, 2.9195, 4.1285], [2.9195, 0.0, 2.06425], [0.0, 2.9195, 2.06425], [2.9195, 0.0, 6.19275], [0.0, 2.9195, 6.19275]]}, "structure_after_relaxing_A": {"symbols": ["O", "O", "O", "O", "O", "O", "O", "O", "O", "O", "O", "O", "In", "In", "In", "In", "La", "La", "La", "La"], "cell": [[5.839, 0.0, 0.0], [0.0, 5.839, 0.0], [0.0, 0.0, 8.254455]], "positions": [[1.163292, 1.755191, 7.760958], [4.082792, 1.164309, 0.493497], [1.756208, 4.674691, 7.760958], [4.675708, 4.083809, 0.493497], [0.657483, 0.253598, 2.063614], [2.262017, 3.173098, 2.063614], [1.163292, 1.755191, 4.620725], [4.082792, 1.164309, 3.63373], [1.756208, 4.674691, 4.620725], [4.675708, 4.083809, 3.63373], [5.181517, -0.253598, 6.190842], [3.576983, 2.665902, 6.190842], [0.0, 0.0, 0.0], [2.9195, 2.9195, 0.0], [0.0, 0.0, 4.127228], [2.9195, 2.9195, 4.127228], [2.993059, -0.274889, 2.063614], [-0.073559, 2.644611, 2.063614], [2.845941, 0.274889, 6.190842], [0.073559, 3.194389, 6.190842]]}}], "superlattice": {"thicknesses_A": {"LaInO₃": 22.7, "PbHfO₃": 26.6}, "atoms_held": [1, 3, 6, 8, 11, 14, 17, 20, 23, 26, 29, 31, 34, 36, 39, 42, 45, 48, 51, 53, 56, 59, 63, 66, 70, 73, 76, 79, 82, 85, 89, 92, 95, 98, 102, 105, 108, 111, 115, 118], "structure_before_relaxing_A": {"symbols": ["O", "O", "O", "O", "O", "O", "O", "O", "O", "O", "O", "O", "O", "O", "O", "O", "O", "O", "O", "O", "O", "O", "O", "O", "O", "O", "O", "O", "O", "O", "O", "O", "O", "In", "In", "In", "In", "In", "In", "In", "In", "In", "In", "In", "La", "La", "La", "La", "La", "La", "La", "La", "La", "La", "La", "O", "O", "O", "O", "O", "O", "O", "O", "O", "O", "O", "O", "O", "O", "O", "O", "O", "O", "O", "O", "O", "O", "O", "O", "O", "O", "O", "O", "O", "O", "O", "O", "O", "O", "O", "O", "O", "O", "O", "Hf", "Hf", "Hf", "Hf", "Hf", "Hf", "Hf", "Hf", "Hf", "Hf", "Hf", "Hf", "Hf", "Pb", "Pb", "Pb", "Pb", "Pb", "Pb", "Pb", "Pb", "Pb", "Pb", "Pb", "Pb", "Pb"], "cell": [[5.839, 0.0, 0.0], [0.0, 5.839, 0.0], [0.0, 0.0, 49.292184]], "positions": [[1.163292, 1.755191, 48.798687], [1.163292, 1.755191, 7.760958], [1.163292, 1.755191, 16.015413], [4.082792, 1.164309, 8.747952], [4.082792, 1.164309, 17.002407], [1.756208, 4.674691, 48.798687], [1.756208, 4.674691, 7.760958], [1.756208, 4.674691, 16.015413], [4.675708, 4.083809, 8.747952], [4.675708, 4.083809, 17.002407], [0.657483, 0.253598, 2.063614], [0.657483, 0.253598, 10.318069], [0.657483, 0.253598, 18.572524], [2.262017, 3.173098, 2.063614], [2.262017, 3.173098, 10.318069], [2.262017, 3.173098, 18.572524], [1.163292, 1.755191, 4.620725], [1.163292, 1.755191, 12.87518], [1.163292, 1.755191, 21.129635], [4.082792, 1.164309, 3.63373], [4.082792, 1.164309, 11.888185], [4.082792, 1.164309, 20.14264], [1.756208, 4.674691, 4.620725], [1.756208, 4.674691, 12.87518], [1.756208, 4.674691, 21.129635], [4.675708, 4.083809, 3.63373], [4.675708, 4.083809, 11.888185], [4.675708, 4.083809, 20.14264], [5.181517, 5.585402, 6.190842], [5.181517, 5.585402, 14.445297], [3.576983, 2.665902, 6.190842], [3.576983, 2.665902, 14.445297], [3.576983, 2.665902, 22.699752], [0.0, 0.0, -0.0], [0.0, 0.0, 8.254455], [0.0, 0.0, 16.50891], [2.9195, 2.9195, 8.254455], [2.9195, 2.9195, 16.50891], [0.0, 0.0, 4.127228], [0.0, 0.0, 12.381683], [0.0, 0.0, 20.636138], [2.9195, 2.9195, 4.127228], [2.9195, 2.9195, 12.381683], [2.9195, 2.9195, 20.636138], [2.993059, 5.564111, 2.063614], [2.993059, 5.564111, 10.318069], [2.993059, 5.564111, 18.572524], [5.765441, 2.644611, 2.063614], [5.765441, 2.644611, 10.318069], [5.765441, 2.644611, 18.572524], [2.845941, 0.274889, 6.190842], [2.845941, 0.274889, 14.445297], [0.073559, 3.194389, 6.190842], [0.073559, 3.194389, 14.445297], [0.073559, 3.194389, 22.699752], [1.321374, 1.596707, 24.441562], [1.321374, 1.596707, 32.623849], [1.321374, 1.596707, 40.806136], [4.240874, 1.322793, 25.049085], [4.240874, 1.322793, 33.231372], [4.240874, 1.322793, 41.413659], [4.240874, 1.322793, 0.303762], [1.598126, 4.516207, 24.441562], [1.598126, 4.516207, 32.623849], [1.598126, 4.516207, 40.806136], [4.517626, 4.242293, 25.049085], [4.517626, 4.242293, 33.231372], [4.517626, 4.242293, 41.413659], [4.517626, 4.242293, 0.303762], [0.388986, 0.024381, 26.790895], [0.388986, 0.024381, 34.973182], [0.388986, 0.024381, 43.155469], [2.530514, 2.943881, 26.790895], [2.530514, 2.943881, 34.973182], [2.530514, 2.943881, 43.155469], [1.321374, 1.596707, 29.140228], [1.321374, 1.596707, 37.322515], [1.321374, 1.596707, 45.504802], [4.240874, 1.322793, 28.532705], [4.240874, 1.322793, 36.714992], [4.240874, 1.322793, 44.897279], [1.598126, 4.516207, 29.140228], [1.598126, 4.516207, 37.322515], [1.598126, 4.516207, 45.504802], [4.517626, 4.242293, 28.532705], [4.517626, 4.242293, 36.714992], [4.517626, 4.242293, 44.897279], [5.450014, 5.814619, 22.699751], [5.450014, 5.814619, 30.882038], [5.450014, 5.814619, 39.064325], [5.450014, 5.814619, 47.246612], [3.308486, 2.895119, 30.882038], [3.308486, 2.895119, 39.064325], [3.308486, 2.895119, 47.246612], [0.0, 0.0, 24.745323], [0.0, 0.0, 32.92761], [0.0, 0.0, 41.109897], [2.9195, 2.9195, 24.745323], [2.9195, 2.9195, 32.92761], [2.9195, 2.9195, 41.109897], [2.9195, 2.9195, -0.0], [0.0, 0.0, 28.836467], [0.0, 0.0, 37.018754], [0.0, 0.0, 45.201041], [2.9195, 2.9195, 28.836467], [2.9195, 2.9195, 37.018754], [2.9195, 2.9195, 45.201041], [2.979237, 5.800658, 26.790895], [2.979237, 5.800658, 34.973182], [2.979237, 5.800658, 43.155469], [5.779263, 2.881158, 26.790895], [5.779263, 2.881158, 34.973182], [5.779263, 2.881158, 43.155469], [2.859763, 0.038342, 22.699751], [2.859763, 0.038342, 30.882038], [2.859763, 0.038342, 39.064325], [2.859763, 0.038342, 47.246612], [0.059737, 2.957842, 30.882038], [0.059737, 2.957842, 39.064325], [0.059737, 2.957842, 47.246612]]}, "structure_after_relaxing_A": {"symbols": ["O", "O", "O", "O", "O", "O", "O", "O", "O", "O", "O", "O", "O", "O", "O", "O", "O", "O", "O", "O", "O", "O", "O", "O", "O", "O", "O", "O", "O", "O", "O", "O", "O", "In", "In", "In", "In", "In", "In", "In", "In", "In", "In", "In", "La", "La", "La", "La", "La", "La", "La", "La", "La", "La", "La", "O", "O", "O", "O", "O", "O", "O", "O", "O", "O", "O", "O", "O", "O", "O", "O", "O", "O", "O", "O", "O", "O", "O", "O", "O", "O", "O", "O", "O", "O", "O", "O", "O", "O", "O", "O", "O", "O", "O", "Hf", "Hf", "Hf", "Hf", "Hf", "Hf", "Hf", "Hf", "Hf", "Hf", "Hf", "Hf", "Hf", "Pb", "Pb", "Pb", "Pb", "Pb", "Pb", "Pb", "Pb", "Pb", "Pb", "Pb", "Pb", "Pb"], "cell": [[5.839, 0.0, 0.0], [0.0, 5.839, 0.0], [0.0, 0.0, 49.292184]], "positions": [[1.175557, 1.823673, 49.118492], [1.163292, 1.755191, 7.760958], [1.16191, 1.754541, 16.005704], [4.082792, 1.164309, 8.747952], [4.074483, 1.1591, 17.002263], [1.845569, 4.706419, 49.12], [1.756208, 4.674691, 7.760958], [1.754331, 4.674607, 16.012997], [4.675708, 4.083809, 8.747952], [4.670685, 4.089886, 17.016171], [0.612634, 0.223225, 2.1054], [0.657483, 0.253598, 10.318069], [0.648048, 0.251743, 18.556544], [2.329648, 3.122361, 2.056518], [2.262017, 3.173098, 10.318069], [2.272787, 3.166339, 18.555609], [1.159838, 1.769217, 4.611874], [1.163292, 1.755191, 12.87518], [1.042557, 1.851857, 21.007202], [4.078747, 1.168585, 3.659789], [4.082792, 1.164309, 11.888185], [4.063494, 1.157607, 20.154071], [1.770256, 4.685811, 4.605618], [1.756208, 4.674691, 12.87518], [1.719627, 4.647948, 21.042135], [4.681584, 4.077576, 3.660031], [4.675708, 4.083809, 11.888185], [4.670601, 4.073028, 20.211144], [5.181626, 5.585427, 6.200335], [5.181517, 5.585402, 14.445297], [3.579577, 2.664428, 6.202859], [3.576983, 2.665902, 14.445297], [3.466974, 2.899738, 22.731859], [0.011528, -0.057632, 0.032459], [0.0, 0.0, 8.254455], [-0.0061, 0.003992, 16.50344], [2.9195, 2.9195, 8.254455], [2.921625, 2.91613, 16.503662], [-0.011128, 0.000745, 4.148106], [0.0, 0.0, 12.381683], [0.000843, 0.012504, 20.614566], [2.931668, 2.925534, 4.146141], [2.9195, 2.9195, 12.381683], [2.890199, 2.880987, 20.62858], [2.97071, 5.587865, 2.082216], [2.993059, 5.564111, 10.318069], [2.980675, 5.548961, 18.567022], [5.783508, 2.642106, 2.078494], [5.765441, 2.644611, 10.318069], [5.770739, 2.65277, 18.58932], [2.846015, 0.277161, 6.194724], [2.845941, 0.274889, 14.445297], [0.072629, 3.193738, 6.19383], [0.073559, 3.194389, 14.445297], [0.023558, 3.188672, 22.629057], [1.2501, 1.670145, 24.351825], [1.321374, 1.596707, 32.623849], [1.405109, 1.538895, 40.792687], [4.216085, 1.319644, 25.030791], [4.240874, 1.322793, 33.231372], [4.395527, 1.50291, 41.398392], [4.137343, 1.316824, 0.523992], [1.527989, 4.474408, 24.375955], [1.598126, 4.516207, 32.623849], [1.511481, 4.458342, 40.791092], [4.538125, 4.218561, 25.00444], [4.517626, 4.242293, 33.231372], [4.357545, 4.424608, 41.39545], [4.541193, 4.152726, 0.54536], [0.322914, -0.127589, 26.778835], [0.388986, 0.024381, 34.973182], [0.350176, 0.158219, 43.155808], [2.595163, 2.787067, 26.781363], [2.530514, 2.943881, 34.973182], [2.569582, 3.077031, 43.156097], [1.410258, 1.506891, 29.13734], [1.321374, 1.596707, 37.322515], [1.373015, 1.582784, 45.452775], [4.255699, 1.330081, 28.572509], [4.240874, 1.322793, 36.714992], [4.398778, 1.518618, 44.906978], [1.510072, 4.427176, 29.136264], [1.598126, 4.516207, 37.322515], [1.553307, 4.505315, 45.459826], [4.494789, 4.260028, 28.568426], [4.517626, 4.242293, 36.714992], [4.354202, 4.433507, 44.925776], [5.372381, 5.651221, 22.732455], [5.453575, 5.738061, 30.881614], [5.450014, 5.814619, 39.064325], [5.492466, 6.05949, 47.237971], [3.304955, 2.813706, 30.881104], [3.308486, 2.895119, 39.064325], [3.236288, 3.061226, 47.276966], [-0.005586, 0.089055, 24.724756], [0.0, 0.0, 32.92761], [-0.004214, -0.010351, 41.09933], [2.913625, 2.969949, 24.715442], [2.9195, 2.9195, 32.92761], [2.921811, 2.911644, 41.099176], [2.89836, 2.891768, 0.023268], [0.007424, 0.054816, 28.844915], [0.0, 0.0, 37.018754], [0.000746, -0.046306, 45.20119], [2.917123, 2.977145, 28.840724], [2.9195, 2.9195, 37.018754], [2.915762, 2.884668, 45.193967], [3.006802, 6.089925, 26.815405], [2.979237, 5.800658, 34.973182], [2.980347, 5.590019, 43.162553], [5.771685, 3.183532, 26.781323], [5.779263, 2.881158, 34.973182], [5.771503, 2.65758, 43.162497], [2.878736, 0.096874, 22.596856], [2.870073, 0.193543, 30.879886], [2.859763, 0.038342, 39.064325], [2.872643, -0.222707, 47.219722], [0.058723, 3.106766, 30.880162], [0.059737, 2.957842, 39.064325], [0.035241, 2.629337, 47.218322]]}}, "run_times": ["r²SCAN relaxation of a strained layer in the DFT code, 4 runs (20 atoms): 38 to 165 s each on 16 vCPUs (AMD EPYC, Intel Xeon).", "r²SCAN bands and permittivity of a strained layer in the DFT code, 2 runs (20 atoms): 61 to 465 s each on 16 vCPUs (AMD EPYC, Intel Xeon).", "r²SCAN, HSE06, dielectric-dependent hybrid and spin–orbit levels of a strained layer in the DFT code, 2 runs (20 atoms): 209 to 256 s each on 16 vCPUs (AMD EPYC).", "r²SCAN relaxation of the superlattice (120 atoms): 710 s on 16 vCPUs (Intel Xeon)."]}